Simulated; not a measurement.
{"formula": "Ce3Al4Si6", "space_group": "P-3m1", "property": "surface energy and work function", "of": {"face": "(1 0 -1 3)", "termination": "Al, with Al at 0.49 Å and CeSi2 at 0.72 Å beneath it as cut"}, "method": {"name": "r²SCAN on a slab", "program": "dft"}, "notes": ["The cut breaks 11.3 Ce–Si (3.05 to 3.19 Å), 9.1 Ce–Al (3.51 to 3.56 Å), 4.5 Al–Si (2.50 Å) and 1.1 Si–Si (2.41 Å) bonds per nm², besides 2.3 Al–Al (3.05 Å) contacts, for the two new faces together.", "The slab is bare and stoichiometric. A learned potential (PET-OMat) chose its cut and starting positions, from which r²SCAN relaxed it.", "The remaining notes are on the crystal's structure and ground state.", "r²SCAN leaves the 4f electron of trivalent Ce at the Fermi level, which can make an insulator a metal. A partly filled 4f shell has several states in r²SCAN, and a calculation can end in one that is up to 0.1 eV per atom above the lowest.", "r²SCAN can give a metal moments that are too large, or that the real one lacks, and can choose the wrong order."], "caution": "Some of these results are doubtful; see the notes after them.", "structure": {"cell": {"a": 4.167, "c": 18.148}, "sites": [["Ce", "1a", 0, 0, 0], ["Ce", "2c", 0, 0, 0.3888], ["Al", "2d", "1/3", "2/3", 0.1413], ["Al", "2d", "1/3", "2/3", 0.7557], ["Si", "2d", "1/3", "2/3", 0.2813], ["Si", "2d", "1/3", "2/3", 0.5038], ["Si", "2d", "1/3", "2/3", 0.8964]], "relaxed_in": "r²SCAN", "starting_structure": "a calculated one from the Materials Project", "slab": {"atoms": 104, "thickness_A": 12.4, "surface_cell": {"a": 8.34, "b": 21.26, "gamma": 95.8}}}, "values": {"surface_energy_J_per_m2": null, "work_function_eV": null}, "ground_state": {"method": "r²SCAN", "program": "dft", "energy_above_hull_meV_per_atom": 0, "magnetic_order": "ferromagnetic", "kind_of_order_is_decided_in_this_method": false}, "notes_on_the_results": {"notes": ["Those differ slightly, which adds to the error of any difference between the runs, and can by itself fail a check.", "The slab, or the cell that it's set against, may not have kept the crystal's state of spins and orbitals. So its figures are unreliable, and none is given as a value.", "The remaining notes are on the crystal's structure and ground state.", "The magnetic order is undecided, since the lowest states are too close to rank with confidence.", "A distortion to a lower symmetry shifts atoms by up to 0.01 Å, which is averaged out in the structure that is given."], "on_the_method": {"known_error": "None applies, since it gives no value."}}, "run_times": {"this_property": ["The learned potential PET-OMat, first guess at the structure, which DFT may not use (26 atoms): 20 s on 4 vCPUs (AMD EPYC).", "The learned potential PET-OMat, screening and relaxations of candidate slabs, 4 runs: from 76 s (at most 96 atoms, 1 face) to 4.3 min (at most 200 atoms, 5 faces) on 16 vCPUs (AMD EPYC), summing to 12 min.", "r²SCAN relaxation in a fixed cell (104 atoms, 10 k-points, spin-polarised, cell with vacuum, 6 steps): 13 min on 16 vCPUs (AMD EPYC).", "r²SCAN single point (104 atoms, 21 k-points, spin-polarised, cell with vacuum): 11 min on 16 vCPUs (AMD EPYC).", "r²SCAN single point, with its SCF unconverged, 3 runs (spin-polarised): from 14 min (26 atoms, 351 k-points) to 27 min (26 atoms, 441 k-points) on 16 vCPUs (AMD EPYC), summing to 62 min.", "r²SCAN single point, 4 runs (spin-polarised): from 18 min (26 atoms, 416 k-points) to 94 min (26 atoms, 441 k-points) on 32 vCPUs, summing to 2.9 h.", "r²SCAN single point (26 atoms, 104 k-points, spin-polarised, cell with vacuum): 25 min on 16 vCPUs (AMD EPYC).", "r²SCAN relaxation in a fixed cell (26 atoms, 45 k-points, spin-polarised, cell with vacuum, 4 steps): 11 min on 16 vCPUs (AMD EPYC).", "r²SCAN relaxation in a fixed cell (52 atoms, 18 k-points, spin-polarised, cell with vacuum, 6 steps): 85 min on 32 vCPUs (AMD EPYC).", "r²SCAN relaxation in a fixed cell, with its SCF unconverged (52 atoms, 18 k-points, spin-polarised, cell with vacuum): 14 min on 16 vCPUs (AMD EPYC).", "Together these used 177 vCPU-hours.", "These runs were for 3 cuts of its faces together."]}}